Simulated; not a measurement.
{"formula": "BaGaH5", "space_group": "P2_1", "property": "lattice thermal conductivity", "of": {"temperature_K": 300}, "method": {"name": "the phonons' Boltzmann equation with three-phonon, four-phonon and isotope scattering, and wave-like tunnelling between branches, on forces from r²SCAN", "program": "The DFT code, phono3py 4.13 and FourPhonon 1.3, with our own scripts for the force constants", "known_error": "In our tests near 300 K, some in PBEsol, crystals that were too anharmonic for this method or had imaginary modes came out at 0.3 to 4 times the measured value."}, "notes": ["The crystal is taken as perfectly ordered, and any mixing of its elements on one kind of site, as in a solid solution, would usually lower the conductivity, and greatly if their masses differ widely.", "Wavevectors q are in the reciprocal axes of the conventional cell.", "The remaining notes are on the crystal's structure and ground state.", "The gap in r²SCAN is typically 20 to 30% too narrow, by our tests."], "caution": "Some of these results are doubtful; see the notes after them.", "values": {"conductivity_W_per_m_K": null}, "structure": {"cell": {"a": 4.991, "b": 4.564, "c": 8.623, "beta": 90.03}, "sites": [["Ba", "2a", 0.2491, 0, 0.3375], ["Ga", "2a", 0.2514, 0.0892, 0.8586], ["H", "2a", -0.0037, 0.9839, 0.7627], ["H", "2a", 0.2477, 0.9724, 0.0283], ["H", "2a", 0.2507, 0.4965, 0.5162], ["H", "2a", 0.2513, 0.4359, 0.8415], ["H", "2a", 0.4894, 0.4842, 0.2333]], "relaxed_in": "r²SCAN", "starting_structure": "a calculated one from the Materials Project"}, "ground_state": {"method": "r²SCAN", "program": "dft", "energy_above_hull_meV_per_atom": 0, "magnetic_order": "none"}, "notes_on_the_results": {"notes": ["The conductivity isn't settled, since the calculation gives its phonons a mean width of 25.2% of their frequencies, counting none as over 100%, which is too wide for the method, whose limit is 8%. That width may be the method's error, since the crystal has stiff bonds, with phonons up to 2014 cm⁻¹, and where such bonds swing, as in a molecular ion, this method can overstate four-phonon scattering. Without four-phonon scattering, whose calculated rates are unsure once they are so high, the mean width would be 4.9%. The fitted force constants give no imaginary phonon.", "The solution itself came to 1.05 W/(m K), as a mean over directions. That and the figures below may be far off, and count as no values. In our tests, crystals that were too anharmonic mostly came out at 0.4 to 0.9 times their measured conductivities, but CuI at 4 times. The force constants were fitted to the forces in 142 randomly displaced supercells, with Born charges found by perturbation theory with r²SCAN.", "By direction, the solution came to 1.39 W/(m K) along a, 0.84 along b and 0.93 along c.", "The heat capacity is 1.61 MJ/(m³ K). In displacements as large as classical thermal motion's, the cubic forces are 22% of the harmonic ones. The strongest bonds set that figure, which says little of a loosely held atom. Over all the modes, most of which carry little heat, the phonons' widths are on average 25.2% of their frequencies, and would be 4.9% without four-phonon scattering. Four-phonon collisions make 45% of the scattering of those that carry the heat.", "Half of the heat is carried by phonons below 52 cm⁻¹, and nine tenths below 100, in a spectrum that reaches 2014 and whose widest gap runs from 915 to 1783. Half is carried by free paths of over 5.6 nm, in modes that hold 2.0% of the heat capacity. Half is carried by phonons that are faster than 1.8 km/s, and half by those that live longer than 3.4 ps. These medians follow whichever modes still carry the heat, so more scattering can raise them.", "By frequency, in steps of 25 cm⁻¹ from zero, the shares of the heat are 19, 26, 35, 9, 4, 1, 0, 0 and 0%, with 5% above 225. By branch, counted from the lowest at each wavevector, the first 6 carry 32, 22, 11, 11, 8 and 4%, and the other 36 together 12%.", "These are the 8 modes with the largest shares of the heat on this mesh of 605 wavevectors, each with its number of equivalent wavevectors, its frequency, speed and lifetime, and their joint share: branch 1 at q = (0, 1/11, 0), ×2, 11 cm⁻¹, 1.8 km/s, 44 ps, 3.1%; branch 1 at q = (0, 0, 1/5), ×2, 13 cm⁻¹, 1.6 km/s, 40 ps, 2.8%; branch 2 at q = (1/11, 1/11, 0), ×4, 20 cm⁻¹, 2.2 km/s, 14 ps, 2.6%; branch 1 at q = (1/11, 1/11, 0), ×4, 17 cm⁻¹, 2.1 km/s, 12 ps, 2.2%; branch 4 at q = (0, 2/11, 1/5), ×4, 52 cm⁻¹, 3.2 km/s, 4.5 ps, 1.4%; branch 1 at q = (2/11, 1/11, 0), ×4, 29 cm⁻¹, 2.1 km/s, 8.9 ps, 1.3%; branch 1 at q = (1/11, 0, 0), ×2, 13 cm⁻¹, 2.4 km/s, 10 ps, 1.2%; branch 4 at q = (0, 1/11, 1/5), ×4, 32 cm⁻¹, 3.1 km/s, 3.0 ps, 1.2%. The modes nearest Γ also stand for the longer waves that the mesh misses, so their shares, and those of the lowest frequencies, depend on the mesh. The four-phonon rates are sampled at random, so the lifetime and share of a mode that is scattered mostly that way can be far off.", "It would be 131% higher without four-phonon scattering, the same with one isotope of each element, and 1% lower by relaxation times, which treat every collision as resisting the flow. The rise without four-phonon scattering is more than those collisions' share suggests, partly since it rests on modes with little other scattering, which are sampled coarsely. Tunnelling between modes gives 48% of it, or 0.50 W/(m K), which is left out of the shares of the heat above. Our own correction for the longest sound waves, which phono3py's mesh samples poorly, gives 4% of the conductivity. In grains of 100 nm, whose walls scatter every phonon, it is 1.00 W/(m K), or 95% as much. That includes 0.50 W/(m K) of tunnelling, which was calculated again with the walls' scattering added to the modes' widths. Of the heat in those grains, tunnelling aside, half is carried below 55 cm⁻¹ and nine tenths below 107, and the lowest three branches carry 62%. With tunnelling, the conductivity within such a grain is 1.32 W/(m K) along a, 0.79 along b and 0.89 along c. Tunnelling isn't calculated again for the mean values without four-phonon scattering and with one isotope of each element, but is held at 0.50 W/(m K).", "By the fitted force constants, the lowest optical mode at Γ is 18 cm⁻¹, moving the atoms mostly along a, with 44% of its kinetic energy on Ga, 39% on Ba and 17% on H; and the lowest mode of the waves that double the cell, at q = (0, 0, 1/2), is 25 cm⁻¹, moving the atoms mostly along b, with 68% of its kinetic energy on Ba and 30% on Ga. Under 40 cm⁻¹ the fit can be off by tens of cm⁻¹, and can hide a weak instability. A mode can be low because its atoms are heavy, so these shares needn't show which atom is held most loosely.", "At 300 K its phonons are strongly damped. Heat then also shifts their frequencies, which is left out, and can change the value by a third or more. The widths and the four-phonon share may be too high, and the conductivity too low, since the crystal has stiff bonds, with phonons up to 2014 cm⁻¹, and where such bonds swing, as in a molecular ion, this method can overstate four-phonon scattering. Hydrogen's zero-point motion is large, and its effect on the force constants is left out. In our test, r²SCAN gave LiH 1.5 times its measured conductivity, and NaH 3 times a pressed pellet's.", "In its harmonic spectrum, by frozen waves, a mode at Γ or on the zone's boundary is too soft, beside the calculation's noise, to be sure of its frequency or that it's real.", "The remaining notes are on the crystal's structure and ground state.", "The crystal's structure is within 0.1 Å of space group Pmn2_1."]}, "run_times": {"this_property": ["Drawing of randomly displaced supercells: 3 s on 4 vCPUs (AMD EPYC).", "r²SCAN single point, 146 runs: from 4 s (56 atoms, 2×2×2 k-mesh) to 20 s (70 atoms, 3×3×3 k-mesh) on 16 vCPUs (AMD EPYC), summing to 19 min.", "r²SCAN DFPT permittivity and Born charges with their ground state (14 atoms, 48 k-points, further k-points of its own for the field's response): 16 s on 16 vCPUs (AMD EPYC).", "phono3py and FourPhonon, phonon Boltzmann transport with three-phonon scattering and randomly sampled four-phonon processes, after a fit of force constants to given forces (14 atoms, 605 three-phonon q-points): 8.7 min on 16 vCPUs (AMD EPYC).", "Together these used 7.5 vCPU-hours."]}}